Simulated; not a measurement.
{"formula": "CoSbS", "space_group": "P2_13", "property": "electronic permittivity and Born charges", "method": {"name": "HSE06 perturbation theory, with the ions held, on the structure from r²SCAN", "program": "dft", "known_error": "In our tests of HSE06 on 19 crystals without moments, the electronic permittivity was typically 2% from the measured one, and at worst 35% too low."}, "notes": ["The indices and the reflectance, at normal incidence, hold well below the gap and above the vibrations, and the polarisability is by Clausius and Mossotti's relation.", "Tensors have x along a and y in the plane of a and b, and a Born tensor is that of the atom at its site's listed position, with a row for each direction of the field.", "The structure's stability wasn't tested in HSE06.", "The values leave out spin–orbit coupling.", "The remaining notes are on the crystal's structure and ground state.", "A real form can lie above another if it is made at high pressure or temperature. DFT can also misrank two forms, as r²SCAN puts rutile above anatase, and hcp Co above bcc."], "caution": "Some of these results are doubtful; see the notes after them.", "values": {"electronic_permittivity": 16.1, "refractive_index": 4.02, "principal_refractive_indices": [4.016, 4.016, 4.016], "birefringence": 0.0, "reflectance_below_the_gap": 0.361, "electronic_polarisability_Å3_per_formula_unit": 9.88, "electronic_permittivity_tensor": [[16.1, 0, 0], [0, 16.1, 0], [0, 0, 16.1]], "born_charges_e": [{"site": "Co", "mean": -2.28, "tensor": [[-2.28, -0.76, -0.46], [-0.46, -2.28, -0.76], [-0.76, -0.46, -2.28]]}, {"site": "Sb", "mean": 3.08, "tensor": [[3.08, 0.3, 0.53], [0.53, 3.08, 0.3], [0.3, 0.53, 3.08]]}, {"site": "S", "mean": -0.8, "tensor": [[-0.8, 0.56, -0.36], [-0.36, -0.8, 0.56], [0.56, -0.36, -0.8]]}]}, "structure": {"cell": {"a": 5.832}, "sites": [["Co", "4a", 0.017, 0.017, 0.017], ["Sb", "4a", 0.3734, 0.3734, 0.3734], ["S", "4a", 0.6216, 0.6216, 0.6216]], "relaxed_in": "r²SCAN", "starting_structure": "a calculated one from the Materials Project"}, "ground_state": {"method": "r²SCAN", "program": "dft", "energy_above_hull_meV_per_atom": 21, "magnetic_order": "none"}, "notes_on_the_results": {"notes": ["Where the gap without exact exchange is narrow or closed, as it is here, HSE06's electronic permittivity can be far off.", "The remaining notes are on the crystal's structure and ground state.", "The crystal lies 21 meV per atom above another structure of this formula, a measured one (COD 9004094) in space group Pbca.", "Without spin–orbit coupling, a narrow gap in r²SCAN of a compound of Sb, Te, Hg or Tl can be too wide as well as too narrow."]}, "run_times": {"this_property": ["HSE06 single point (12 atoms, 54 k-points): 14 s on 16 vCPUs (AMD EPYC).", "HSE06 DFPT permittivity and Born charges with their ground state (12 atoms, 54 k-points, further k-points of its own for the field's response): 2.4 min on 32 vCPUs (AMD EPYC).", "Together these used 81 vCPU-minutes."]}}